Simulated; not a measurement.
{"formula": "Sc2Mn3Si", "space_group": "P6_3/mmc", "property": "magnetocrystalline anisotropy and orbital moments", "method": {"name": "r²SCAN with spin–orbit coupling, in the projected form, by second variation, summed by tetrahedra, without the spins' canting", "program": "dft", "known_error": "On 20 ferromagnetic metals in our tests, given their measured structures and orders, it had the measured easy direction for 16 and the anisotropy constant within a factor of two for 10, but another order can reverse its sign. r²SCAN has no unique form for spins that can tilt. On 60 random magnets with small cells, in the DFT code but with smearing, older PAW data and coarser k-meshes, the spin–orbit part in its multicollinear form, which we trust less, differed from the projected form's by a median of 21%, and had the other sign for 6."}, "notes": ["The anisotropy field is 2K/M, the magnetic hardness is √(K/μ₀M²), and the bound on the energy product is for a coercivity as large as that field.", "The anisotropy is for 0 K, and includes the dipolar energy. We haven't tested the orbital moments against measurements.", "The remaining notes are on the crystal's structure and ground state.", "r²SCAN can give a metal moments that are too large, or that the real one lacks, and can choose the wrong order.", "r²SCAN's large moments on Mn made several metals' volumes over 5% too large in our tests."], "caution": "The crystal's structure or ground state is in some doubt; see the notes after the results.", "values": {"anisotropy_constant_MJ_per_m3": 0.072, "anisotropy_energy_meV_per_magnetic_atom": 0.014, "easy_axis": "b", "hard_axis": "[210]", "direction_is_clear_of_the_k_point_error": true, "anisotropy_field_T": 0.53, "magnetic_hardness_parameter": 0.89, "bound_on_the_energy_product_kJ_per_m3": 23, "spin_magnetisation_T": 0.34, "orbital_moments_μB": {"spins along b": {"Sc": -0.001, "Mn": 0.009}, "spins along c": {"Sc": 0.002, "Mn": 0.01}}}, "structure": {"cell": {"a": 5.182, "c": 8.314}, "sites": [["Sc", "4f", "1/3", "2/3", 0.0631], ["Mn", "6h", 0.8311, 0.6622, 0.25], ["Si", "2a", 0, 0, 0]], "relaxed_in": "r²SCAN", "starting_structure": "a calculated one from the Materials Project"}, "ground_state": {"method": "r²SCAN", "program": "dft", "energy_above_hull_meV_per_atom": 39, "magnetic_order": "ferrimagnetic"}, "notes_on_the_results": {"notes": ["In the calculated order, spins are opposed in 2/3 of the Mn–Mn pairs at 2.56 Å and in 2/3 at 2.63 Å. The real crystal's pattern can be another.", "Spin–orbit coupling is added to the collinear state by second variation. In r²SCAN the spin moments within atomic spheres are Sc −0.16; Mn 3.21 and −3.18; Si −0.04 μB.", "The easiest direction is b. Spins along c cost 0.0144 meV per magnetic atom more, and along [210], the hardest, 0.0531. The barrier between the first two is K = 0.072 MJ/m³, to within about 0.015 from the k-points and how they are summed. The order has less symmetry than the crystal, and these directions are for one of its domains.", "In meV per magnetic atom, the energy along c less that along b is made of −0.0139 from spin–orbit coupling in second variation with smearing, +0.0062 from removing the smearing and +0.0222 from the dipolar fields between the atoms (without a sample's shape). Half the change in each element's spin–orbit energy is Sc −0.0062, Mn −0.0072, Si −0.0007. That splits what two elements cause together equally between them, and would add up to the first part if second order were exact.", "Orbital moments are means over a site's atoms, projected on orthogonalised (Löwdin) atomic orbitals, in second variation, and positive where parallel to the atom's spin.", "The dipolar part is summed over the spin density of the run without spin–orbit coupling. It leaves out each atom's field on itself, taking an atom to be all the points that lie nearest to it. With touching spheres as the atoms, it would be +0.0191 meV per magnetic atom, in place of +0.0222.", "In its projected form, r²SCAN sees the spin density only along the direction that is being tested, so a tilt of the spins away from that direction has no exchange field. Symmetry lets the spins cant when they lie along some of these directions. The projected form leaves out the energy of that canting, which can exceed the whole anisotropy, and reverse its sign.", "The finest k-mesh has 1,440 points. The directions' energies are summed on it by tetrahedra, which have no smearing but converge more slowly with the k-mesh. The density, the spin and orbital moments and the elements' shares have a Gaussian smearing of 0.1 eV. The PAW data and the cutoff, of 528 eV, are the defaults of the DFT code.", "The remaining notes are on the crystal's structure and ground state.", "A non-collinear magnetic order, of which none was calculated, is likely to be lower.", "In its magnetic order, a distortion strains the crystal by up to 1.9% and shifts atoms by up to 0.03 Å, which is averaged out in the structure that is given."]}, "run_times": {"this_property": ["r²SCAN single point (12 atoms, 180 k-points, spin-polarised): 22 s on 4 vCPUs (Intel Xeon).", "NumPy and SciPy, dipolar sum over the spin density: 5 s on 4 vCPUs (Intel Xeon).", "r²SCAN single point with force-theorem magnetic anisotropy, continued from the converged state (12 atoms, 180 k-points, 1,440-point k-mesh for the non-self-consistent bands, spin-polarised): 3.6 min on 4 vCPUs (Intel Xeon).", "Together these used 16 vCPU-minutes."]}}